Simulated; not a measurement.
{"formula": "Na4Ra3Sb4", "space_group": "Immm", "property": "refractive index and optical absorption", "method": {"name": "r²SCAN+rVV10 by independent particles, moved to HSE06's gap, without excitons, local fields, phonons or spin–orbit coupling", "program": "dft", "known_error": "In our tests on 54 crystals with direct gaps over 1.2 eV, it missed the refractive index measured below the gap by 3% on average, while Abbe numbers were about a quarter too high, and absorption near the edge was often only half the measured."}, "notes": ["Local fields, which are strong in a molecule or a molecular ion, would lower the index most along its bonds, and can halve the birefringence. If p, d or f levels of Sb form a band edge, spin–orbit coupling mixes them, which can brighten a weak or forbidden transition, though not one that parity forbids, and can shrink the spread between polarisations.", "Coordinates of k are in the reciprocal axes of the conventional cell.", "The remaining notes are on the crystal's structure and ground state.", "Nearly all the compounds of Ra from which the hull is built are copies of like elements' compounds, so a missing competing phase is likelier than usual."], "caution": "Some of these results are doubtful; see the notes after them.", "structure": {"cell": {"a": 5.29, "b": 8.16, "c": 17.421}, "sites": [["Na", "8l", 0, 0.3022, 0.3246], ["Ra", "2a", 0, 0, 0], ["Ra", "4j", 0.5, 0, 0.3706], ["Sb", "4h", 0, 0.1764, 0.5], ["Sb", "4i", 0, 0, 0.2106]], "relaxed_in": "r²SCAN+rVV10", "starting_structure": "a guess, made by putting other elements into another crystal's structure, with its cell estimated from like compounds, by learned potentials and a fit to DFT's volumes"}, "values": {"refractive_index_at_long_wavelengths": 3.01, "electronic_permittivity": 9.09, "refractive_index_at_589_nm": 3.45, "refractive_index_at_589_nm_by_polarisation": {"along a": 3.26, "along b": 3.68, "along c": 3.42}, "birefringence_at_long_wavelengths": 0.233, "birefringence_at_589_nm": 0.422, "abbe_number": null, "onset_of_direct_absorption_at_1_per_μm_eV": 0.63, "onset_above_band_gap_eV": 0.33, "onset_of_direct_absorption_at_10_per_μm_eV": 2.27, "direct_absorption_at_589_nm_per_μm": 9.2, "efficiency_of_an_ideal_solar_cell_0.5_μm_thick_by_direct_absorption_percent": 3.7}, "ground_state": {"method": "r²SCAN+rVV10", "program": "dft", "energy_above_hull_meV_per_atom": 0, "magnetic_order": "none"}, "notes_on_the_results": {"notes": ["Every transition is moved up by 0.27 eV, which makes the least direct gap 0.55 eV, as in HSE06. The band gap in HSE06 is 0.30 eV, and without phonons nothing is absorbed between the two.", "The transition across r²SCAN+rVV10's least direct gap, at a point near k = (0, 0.47, 0), is weak: its Kane energy 2|p|²/m is 0.13 eV, as a mean over polarisations (0.19 along a, 0.00 along b and 0.20 along c). That is summed over the 2 transitions within about 0.03 eV of the lowest. The first transition at that point whose mean Kane energy is 1 eV or more lies 1.85 eV higher.", "Some polarisation reaches 1 per μm at 0.58 eV, and each has done so by 0.67 eV. But they don't all reach it at once until 1.12 eV. By axis, it is first reached at 0.58 eV along a, 0.67 eV along b and 0.59 eV along c.", "Up to 8 eV, the mean ε₂, smoothed by 0.1 eV, has peaks of 0.80 at 0.7 eV and 15 at 3.5 eV.", "Light of 589 nm lies above the direct gap, so the index there is the real part of a complex one, which we haven't tested and which can change fast with the wavelength. The mean index rises by 0.3211 from 656 to 486 nm, for an Abbe number of 7.6, which doesn't count, since the crystal absorbs at or near those wavelengths.", "Sunlight (AM1.5G) offers 69.0 mA/cm² above the band gap of 0.30 eV, of which a film 500 nm thick on a mirror, with no reflection at its front, absorbs 54.2 by direct transitions. With only the radiative loss of a perfect absorber with that gap, a film's efficiency would be 3.7%.", "Spin–orbit coupling, which is left out, narrows the least direct gap by 0.19 eV, and may move the onsets by as much. The absorption at 589 nm could then be much stronger. A solar cell's efficiency could be far from this one.", "The onsets share the error of HSE06's gap. In our tests on 27 semiconductors to which it gave under 1 eV, HSE06 missed the measured gap by 0.2 eV on average.", "The remaining notes are on the crystal's structure and ground state.", "In r²SCAN+rVV10, a gap as narrow as this crystal's is often half the real one, or less."]}, "run_times": {"this_property": ["HSE06 single point with band energies, 3 runs (11 atoms, 48 k-points): from 54 s (bands at 10 k-points) to 66 s (bands at 11 k-points) on 32 vCPUs (Intel Xeon), summing to 3.0 min.", "r²SCAN+rVV10 single point with independent-particle optics, 2 runs (11 atoms, 96 k-points): 86 s (1 k-point for the optics, 31 empty bands) and 20 min (80 empty bands, k·p interpolation between the k-points) on 4 vCPUs (Intel Xeon).", "Together these used 3.0 vCPU-hours."]}}